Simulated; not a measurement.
{"formula": "Ba2In2O5", "space_group": "Ima2", "property": "point defect", "of": {"defect": "In on Ba's site"}, "method": {"name": "DD-RSH-CAM supercell at one k-point, with the atoms held where r²SCAN left them after a search in PBEsol, and corrected for its size", "program": "VASP 6.6.1, with our DFT code for the band gap and the permittivities, and pydefect 0.10.1 for the correction", "known_error": "This sort of defect wasn't checked systematically, but donors' levels deeper than 0.1 eV were 0.4 eV from measured ones on average, and anion vacancies' 0.2 eV."}, "notes": ["Charges from +1 to −1 were calculated, in a supercell of 90 atoms whose images lie 12.6 Å apart. There, at one mean-value k-point, away from Γ, VASP relaxed nine defect structures with PBEsol, and then, with r²SCAN, the best at each charge that the defect held. A relaxation stops, often at its first step in the second functional, once it is predicted to gain under 4 meV more in the first or 8 meV in the second, and that gain is counted. One that runs out of steps may have up to 50 meV left. The size correction (after Kumagai and Oba) uses a static permittivity of 13.0 to 16.7 by axis.", "In our tests on nine oxides of Zn, Cd or main-group metals, DD-RSH-CAM's gap was always wider than the measured one, by 0.7 eV on average. So this gap may be too wide, and levels may lie nearer one edge or both than is given.", "The remaining notes are on the crystal's structure and ground state.", "The gap of an oxide of Zn, Cd, In or tetravalent Sn in r²SCAN is often half the real one."], "caution": "Some of these results are doubtful; see the notes after them.", "values": {"host_band_gap_eV": 3.26, "stable_charges": [1, -1], "further_charges_may_be_stable": true, "transition_levels": [{"charges": "+1/-1", "above_valence_band_eV": 3.0, "below_conduction_band_eV": 0.27}]}, "structure": {"cell": {"a": 16.709, "b": 6.135, "c": 5.983}, "sites": [["Ba", "8c", 0.1089, 0.0153, 0], ["In", "4a", 0, 0, 0.4952], ["In", "4b", 0.25, 0.5633, 0.0263], ["O", "4b", 0.25, 0.6332, 0.3687], ["O", "8c", 0.0081, 0.7459, 0.2488], ["O", "8c", 0.1371, 0.0537, 0.4742]], "relaxed_in": "r²SCAN", "starting_structure": "a calculated one from the Materials Project"}, "ground_state": {"method": "r²SCAN", "program": "our DFT code", "energy_above_hull_meV_per_atom": 1, "magnetic_order": "none"}, "notes_on_the_results": {"notes": ["VASP then ran DD-RSH-CAM on three of the defect's structures and on the perfect cell, with the atoms held. Those are the states that were stable in r²SCAN or might become so, and the hybrid hasn't tested any other charge. The valence-band top is the perfect cell's highest level, moved by r²SCAN's step from its k-point to the true top, and the gap of 3.3 eV is DD-RSH-CAM's by our DFT code. DD-RSH-CAM's share of exact exchange falls from 100% at short range to 24% at long range, which is the inverse of the crystal's electronic permittivity, and is half way between at 0.4 Å.", "As the Fermi level rises through the gap, the defect's charge goes from +1 to −1. (+1/−1) lies 3.00 eV above the valence-band top and 0.27 eV below the conduction-band bottom. It takes more than one electron at once (negative U), and there the charge 0 lies 0.25 eV higher by a hydrogen-like estimate.", "Counting from the valence-band top, the study from r²SCAN's energies, in HSE06's gap of 2.2 eV, has (+1/0) shallow, about 0.019 eV from the conduction-band bottom by a hydrogen-like model.", "At a charge of +1, it has 7 O at 2.32 to 2.47 Å, where Ba had 8 O at 2.65 to 3.19 Å (of which 1 O is now 3.60 Å away), and lies 0.3 Å off the site. At a charge of −1, it has 5 O at 2.40 to 3.34 Å, where Ba had 8 O at 2.65 to 3.19 Å (of which 3 O are now 3.04 to 3.15 Å away), and lies 0.3 Å off the site.", "In DD-RSH-CAM some of the charge is in a band at a charge of 0, so that state is left out.", "At a charge of −1 the extra electrons spread widely from each of the search's usual starting structures that settled in PBEsol, whose conduction band lies too low. So four distorted starting structures were relaxed again at a k-point where that band lies 0.65 eV higher. The lowest structure that kept those electrons localised was relaxed in r²SCAN at the usual k-point, and kept them there too.", "Places off the site weren't searched at a charge of +1, and so small an ion may lie lower at one. Only the nearest neighbours are listed, so longer bonds may be left out.", "A charge of 0 came out stable in r²SCAN, and here its energy is only an estimate, so the level that skips it may be false.", "The remaining notes are on the crystal's structure and ground state.", "Learned potentials relaxed some other structures of this formula and put them higher, and DFT didn't calculate them, so one may still be lower."]}, "run_times": {"this_property": ["Our DFT code, r²SCAN DFPT permittivity and Born charges with their ground state (18 atoms, 72 k-points, further k-points of its own for the field's response): 63 s on 16 vCPUs (AMD EPYC).", "Our DFT code, RPA@r²SCAN dielectric matrix at one q-point with its ground state (18 atoms, 4 k-points, 1,279 empty bands, 150 eV screening cutoff): 43 s on 16 vCPUs (AMD EPYC).", "Our DFT code, DD-RSH-CAM single point (18 atoms, 64 k-points): 3.6 min on 16 vCPUs (AMD EPYC).", "Our DFT code, r²SCAN single point (18 atoms, 32 k-points): 19 s on 4 vCPUs (Intel Xeon Platinum 8375C).", "Our DFT code, HSE06 single point (18 atoms, 64 k-points): 1.8 min on 16 vCPUs (AMD EPYC).", "Our DFT code, r²SCAN single point with band energies (18 atoms, 64 k-points, bands at 4 k-points): 21 s on 4 vCPUs (AMD EPYC).", "Our DFT code, r²SCAN DFPT Γ-point phonons, permittivity and Born charges with their ground state (18 atoms, 72 k-points, further k-points of its own for the field's response): 2.1 min on 16 vCPUs (Intel Xeon).", "pydefect, finite-size charge corrections, 14 runs: 2 to 3 s each on 4 vCPUs, summing to 30 s.", "Its runs, timed or not, include those on the perfect crystal, and the semilocal search for the defect's structures."]}}